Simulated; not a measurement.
{"formula": "Sc4TeSe", "space_group": "P2_1/m", "property": "band gap", "method": {"name": "HSE06, without phonons or spin–orbit coupling", "program": "dft", "known_error": "In our tests HSE06 left no gap in two magnets that are measured to have one of about 1 eV or more."}, "notes": ["The calculation keeps the crystal's symmetry, so it could miss a gap that needs orbitals or charges to order, or atoms to pair.", "The remaining notes are on the crystal's structure and ground state.", "r²SCAN can give a metal moments that are too large, or that the real one lacks, and can choose the wrong order."], "caution": "The crystal's structure or ground state is in some doubt; see the notes after the results.", "structure": {"cell": {"a": 6.313, "b": 5.828, "c": 7.597, "beta": 107.62}, "sites": [["Sc", "2e", 0.0926, 0.25, 0.3919], ["Sc", "2e", 0.127, 0.25, 0.9113], ["Sc", "4f", 0.4995, 0.4999, 0.7028], ["Te", "2e", 0.7204, 0.25, 0.0518], ["Se", "2e", 0.8034, 0.25, 0.582]], "relaxed_in": "r²SCAN", "starting_structure": "a calculated one from the Alexandria database"}, "values": {"band_gap_eV": 0.0, "sizes_of_the_largest_moments_within_atomic_spheres_μB": {"Sc": 0.37}}, "ground_state": {"method": "r²SCAN", "program": "dft", "energy_above_hull_meV_per_atom": 103, "band_gap_eV": 0.0, "band_gap_with_spin_orbit_eV": 0.0, "magnetic_order": "ferromagnetic", "kind_of_order_is_decided_in_this_method": false}, "notes_on_the_results": {"notes": ["Neither spin has a gap at the Fermi level in HSE06.", "The remaining notes are on the crystal's structure and ground state.", "The magnetic order is undecided, since the lowest states are too close to rank with confidence."]}, "run_times": {"this_property": ["HSE06 single point with band energies (12 atoms, 80 k-points, bands at 11 k-points, spin-polarised): 18 min on 16 vCPUs (AMD EPYC)."]}}